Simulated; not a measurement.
{"formula": "Tl3SbS3", "space_group": "R3m", "property": "Seebeck coefficient against doping and temperature", "of": {"carriers": "holes"}, "method": {"name": "Boltzmann equation at a constant relaxation time, on r²SCAN's bands with spin–orbit coupling and without rVV10", "program": "The DFT code and BoltzTraP2 26.3.1", "known_error": "In our only tests with gaps over 1 eV in r²SCAN, on three oxides and TiCoSb, whose gaps reach 2.2 eV, it fell short of all 14 measured coefficients, typically by a third."}, "notes": ["BoltzTraP2 interpolated the bands from 284 k-points that symmetry leaves distinct, and misses further points near the edges by about 1 meV.", "Each mass is that of one parabolic band with as many holes and the same conductivity or Seebeck coefficient.", "The values without an axis are for grains of all orientations side by side.", "While one sign of carrier conducts, the coefficient depends on how the relaxation time changes with energy, and not on its length. The second set of values has scattering in proportion to the density of states, which in doped crystals missed measurements by more, nearly always falling short, and sometimes had the wrong sign.", "Doping only moves the Fermi level in the static crystal's bands, which is crude at 10²¹ per cm³. Phonon drag and polarons are left out, and whether the crystal can be so doped or so heated isn't calculated.", "The remaining notes are on the crystal's structure and ground state.", "The gap in r²SCAN+rVV10 is typically 20 to 30% too narrow, by our tests.", "With spin–orbit coupling a gap in r²SCAN+rVV10 is usually too narrow, so it needn't be nearer the real one than the gap without."], "caution": "Some of these results are doubtful; see the notes after them.", "structure": {"cell": {"a": 9.525, "c": 7.39}, "sites": [["Tl", "9b", 0.128, 0.872, 0], ["Sb", "3a", 0, 0, 0.5694], ["S", "9b", 0.13, 0.87, 0.411]], "relaxed_in": "r²SCAN+rVV10", "starting_structure": "a calculated one from the Materials Project"}, "values": {"net_doping_per_cm3": [1e+18, 1e+19, 1e+20, 1e+21], "seebeck_coefficient_microvolt_per_K": {"300 K": [531, 336, 165, 87], "600 K": [677, 480, 291, 145], "900 K": [742, 557, 362, 185]}, "seebeck_coefficient_with_scattering_by_density_of_states_microvolt_per_K": {"300 K": [442, 250, 83, 0], "600 K": [561, 364, 175, 36], "900 K": [609, 443, 249, 85]}, "seebeck_coefficient_by_axis_microvolt_per_K": {"a": {"300 K": [545, 350, 178, 91], "600 K": [693, 496, 306, 155], "900 K": [758, 573, 378, 199]}, "c": {"300 K": [520, 325, 153, 82], "600 K": [661, 463, 276, 133], "900 K": [722, 538, 343, 166]}}, "conductivity_over_relaxation_time_1e18_per_ohm_m_s": {"300 K": [0.037, 0.37, 3.3, 22], "600 K": [0.026, 0.26, 2.5, 19], "900 K": [0.019, 0.19, 1.9, 16]}, "conductivity_over_relaxation_time_by_axis_1e18_per_ohm_m_s": {"a": {"300 K": [0.025, 0.25, 2.3, 18], "600 K": [0.019, 0.19, 1.9, 16], "900 K": [0.015, 0.15, 1.5, 13]}, "c": {"300 K": [0.063, 0.62, 5.3, 30], "600 K": [0.039, 0.39, 3.6, 26], "900 K": [0.026, 0.26, 2.5, 20]}}, "undoped_seebeck_coefficient_microvolt_per_K": {"900 K": -360}, "undoped_seebeck_coefficient_with_scattering_by_density_of_states_microvolt_per_K": {"900 K": -602}, "undoped_seebeck_coefficient_by_axis_microvolt_per_K": {"a": {"900 K": -336}, "c": {"900 K": -387}}, "undoped_conductivity_over_relaxation_time_1e18_per_ohm_m_s": {"900 K": 0.0036}, "undoped_conductivity_over_relaxation_time_by_axis_1e18_per_ohm_m_s": {"a": {"900 K": 0.0028}, "c": {"900 K": 0.005}}, "undoped_carriers_of_each_sign_per_cm3": {"900 K": 5.3e+16}, "fermi_level_below_the_valence_band_top_eV": {"300 K": [-0.09, -0.03, 0.05, 0.17], "600 K": [-0.26, -0.14, -0.02, 0.14], "900 K": [-0.47, -0.29, -0.11, 0.09]}, "conductivity_mass_in_electron_masses": {"300 K": [0.76, 0.76, 0.84, 1.3], "600 K": [1.1, 1.1, 1.1, 1.5], "900 K": [1.5, 1.5, 1.5, 1.8]}, "seebeck_mass_in_electron_masses": {"300 K": [1.3, 1.4, 1.5, 3.0], "600 K": [2.1, 2.1, 2.2, 2.9], "900 K": [2.5, 2.5, 2.6, 2.8]}, "highest_power_factor_over_relaxation_time_1e10_W_per_m_K2_s": {"300 K": 17, "600 K": 40, "900 K": 54}, "doping_at_that_power_factor_per_cm3": {"300 K": 1e+21, "600 K": 1e+21, "900 K": 1e+21}, "seebeck_coefficient_at_that_power_factor_microvolt_per_K": {"300 K": 87, "600 K": 145, "900 K": 185}, "with_a_coefficient_of_at_least_100_microvolt_per_K": {"highest_power_factor_over_relaxation_time_1e10_W_per_m_K2_s": {"300 K": 14}, "doping_at_that_power_factor_per_cm3": {"300 K": 5e+20}, "seebeck_coefficient_at_that_power_factor_microvolt_per_K": {"300 K": 100}}, "gap_of_these_bands_eV": 1.31}, "ground_state": {"method": "r²SCAN+rVV10", "program": "dft", "energy_above_hull_meV_per_atom": 0, "magnetic_order": "none"}, "notes_on_the_results": {"notes": ["The undoped crystal's own electrons and holes change the coefficient by 10 μV/K or more up to 10¹⁸ per cm³ at 900 K, and the second set's often at heavier doping and lower temperature too. Those values hang on the gap, and on giving electrons and holes the same relaxation time. r²SCAN usually makes a gap too narrow. HSE06 gives these bands a gap of 1.58 eV.", "The bands have a gap of 1.31 eV, against a gap of 1.63 eV without spin–orbit coupling.", "Within 0.3 eV of their top, the valence bands have maxima at the zone-boundary point k = (0, 1, 0.5) (one valley), at the zone-boundary point k = (0, 1, 0.5) (one valley, 0.02 eV lower), at a point near k = (1, 0, 0.04) (2 valleys, in one spin–orbit branch, 0.22 eV lower) and at Γ (one valley, 0.26 eV lower). Here k is in the reciprocal axes of the conventional cell. Valleys with a barrier of under 15 meV between them count as one. Where the coupling parts the spins, a valley that is named for a point may lie beside it.", "The undoped values hang on the gap, and the coefficient above all on the assumption that electrons and holes have the same relaxation time. At 900 K they hold only for a perfect crystal, since a real one's defects can outnumber so few carriers. At 300 and 600 K the gap is too wide for the sums to give them.", "The highest power factor is sought among the dopings of 10¹⁷ to 10²¹ per cm³ that give the coefficient the carriers' own sign, and leave the Fermi level within 0.5 eV of the gap. At 300, 600 and 900 K it is still rising at one of those limits. At 300 K its coefficient is under 100 μV/K in size, so the carriers' own conduction of heat would leave a poor thermoelectric."]}, "run_times": {"this_property": ["r²SCAN single point, 2 runs (7 atoms): 7 s (54 k-points) and 9 s (6×6×6 k-mesh) on 4 vCPUs (AMD EPYC).", "r²SCAN single point with band energies, 3 runs (7 atoms, 54 k-points): from 7 s (bands at 12 k-points) to 13 s (bands at 62 k-points) on 4 vCPUs (AMD EPYC), summing to 32 s.", "r²SCAN+SOC single point with band energies, 3 runs (7 atoms, 54 k-points): from 10 s (bands at 32 k-points) to 29 s (bands at 131 k-points) on 16 vCPUs, summing to 66 s.", "BoltzTraP2, band interpolation and Boltzmann transport (7 atoms, 14 bands, 284 irreducible k-points): 5 s on 4 vCPUs (AMD EPYC).", "BoltzTraP2, band interpolation and search for valleys (7 atoms, 14 bands, 284 irreducible k-points): 2 s on 4 vCPUs (AMD EPYC).", "Together these used 21 vCPU-minutes."]}}